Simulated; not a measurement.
{"formula": "KMgPaTe3", "space_group": "P2_1/m", "property": "magnetic ground state among collinear orders", "method": {"name": "r²SCAN+rVV10", "program": "dft", "known_error": "On compounds of Ce, Yb and the actinides in our tests, it told rightly whether a magnet has a net moment or is an antiferromagnet in 29 of 41, and gave moments to 30 of 43 that have no magnetic order. Its competing phases and elements may have used any of our builds. Put on one zero, their energies agreed within 0.13 meV per atom in nine of ten, but about one magnetic run in fifty ended in another state."}, "notes": ["The moments are spins alone, and a site's is that within a sphere whose radius is about 0.4 of its atom's shortest bond.", "A label such as Te2 counts that element's sites, in the structure's order.", "A partly filled 5f shell has several states in r²SCAN, and a calculation can end in one that is up to 0.1 eV per atom above the lowest, with another gap and another ranking of the magnetic orders.", "The moments on protactinium are the spins alone, without the orbital moment, which opposes the spin and is usually as large or larger. The real moments on protactinium, and their order, may be quite different, or they may vanish.", "Spin–orbit coupling, which is left out, splits the 5f bands of protactinium, and may change the band gap markedly."], "caution": "Some of these results are doubtful; see the notes after them.", "values": {"magnetic_order": "antiferromagnetic", "kind_of_order_is_decided_in_this_method": false, "net_moment_μB_per_formula_unit": 0.0, "site_moments_μB": {"Pa": [1.47, -1.47, 1.41, -1.41], "Te2": [0.04, -0.04]}, "list_of_orders": [{"order": "the ground state's order (spins opposed in none of the Pa–Pa pairs at 3.71 Å, none at 3.73 Å, all at 8.33 Å and none at 9.03 Å)", "energy_meV_per_magnetic_atom": -0.5}, {"order": "spins opposed in none of the Pa–Pa pairs at 3.71 Å, none at 3.73 Å, all at 8.33 Å and all at 9.03 Å", "energy_meV_per_magnetic_atom": 0.0}, {"order": "parallel spins", "energy_meV_per_magnetic_atom": 0}, {"order": "spins opposed in none of the Pa–Pa pairs at 3.71 Å, none at 3.73 Å, none at 8.33 Å and all at 9.03 Å", "energy_meV_per_magnetic_atom": 0.6}, {"order": "spins opposed in all of the Pa–Pa pairs at 3.71 Å, none at 3.73 Å, all at 8.33 Å and all at 9.03 Å", "energy_meV_per_magnetic_atom": 86}]}, "structure": {"cell": {"a": 9.618, "b": 4.428, "c": 10.421, "beta": 108.53}, "sites": [["K", "2e", 0.1923, 0.25, 0.2395], ["Mg", "2e", 0.0878, 0.25, 0.6106], ["Pa", "2e", 0.6396, 0.25, 0.1162], ["Te", "2e", 0.1208, 0.25, 0.8803], ["Te", "2e", 0.5473, 0.25, 0.8043], ["Te", "2e", 0.782, 0.25, 0.4643]], "relaxed_in": "r²SCAN+rVV10", "starting_structure": "a calculated one from the Alexandria database"}, "ground_state": {"method": "r²SCAN+rVV10", "program": "dft", "energy_above_hull_meV_per_atom": null}, "notes_on_the_results": {"notes": ["By their coarse meshes of k-points, the list's energies can be several meV off.", "The magnetic order is undecided, since the lowest states are too close to rank with confidence. One of them has a net moment of 2.0 μB per formula unit, and the values are for another. Spins are parallel out to 7.28 Å, and opposed in all of the Pa–Pa pairs at 8.34 Å and in none at 8.86 Å. The spins form alternating (1 0 −1) layers, 8.1 Å apart.", "This is the lowest state found from 21 collinear starts. The list's distances and energies, per Pa, are from rougher runs with fewer k-points, on the structure relaxed from parallel spins. With the full k-points, and relaxed only where that promised a gain, this state lies 0.4 meV per Pa below parallel spins. Relaxing this order promised next to no gain, so its structure is the one to which the parallel start relaxed. The list leaves out further states, from +43 up.", "An order of the f orbitals shifts atoms by up to 0.02 Å, which is averaged out in the structure that is given. Before that averaging, half of Pa has 6 Te at 3.10 to 3.43 Å and half has 6 Te at 3.08 to 3.46 Å.", "In r²SCAN+rVV10, a gap as narrow as this crystal's is often half the real one, or less.", "The f electrons can settle in several states here, and a plain start needn't reach the lowest. So after a first relaxation and search of the magnetic orders, the DFT code searched for it, on coarse settings and with no symmetry imposed. The r²SCAN+rVV10 structure and order were then found again, starting from that search's orbitals, which may have less symmetry than the structure that is given. A lower state may still exist, as in a larger cell. The starts and orders that this record tells of are the second search's. Each search of the orbitals was also tried with a negligible U, of 10⁻⁶ eV, which can change where it ends. The crystal isn't compared with competing phases, since their orbitals weren't searched in that way. The ground state wasn't run with spin–orbit coupling, since such a run can't be started from chosen orbitals here."]}}